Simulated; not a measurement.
{"formula": "Ni3Pd3Pt", "space_group": "R-3", "property": "plasma frequency and Fermi velocity", "method": {"name": "r²SCAN", "program": "The DFT code and BoltzTraP2 26.3.1", "known_error": "In our tests on 28 metals, its plasma frequencies missed the measured ones by 13% in the median and were mostly too high, most of all in the magnets Fe and FeSn, at 1.7 and 2.6 times the measured."}, "notes": ["BoltzTraP2 interpolated the bands from 1784 irreducible k-points. The sums over the Fermi surface are at 300 K, without spin–orbit coupling. The plasma frequency is Drude's, unscreened. All electrons are taken to have one mean free path λ, which isn't calculated. Correlations that make electrons heavier are left out.", "These are the figures of the magnetic order that is given, and can change much with that order.", "The remaining notes are on the crystal's structure and ground state.", "r²SCAN can give a metal moments that are too large, or that the real one lacks, and can choose the wrong order."], "values": {"plasma_frequency_eV": 4.38, "rms_fermi_velocity_1e5_m_per_s": 3.18, "resistivity_times_mean_free_path_1e-16_ohm_m2": 11.6, "lowest_plasma_frequency_eV": 4.22, "highest_plasma_frequency_eV": 4.7, "resistivity_times_mean_free_path_along_best_axis_1e-16_ohm_m2": 10.4, "resistivity_times_mean_free_path_along_worst_axis_1e-16_ohm_m2": 12.3, "spin_polarisation_of_current_percent": 53}, "structure": {"cell": {"a": 7.033, "c": 13.064}, "sites": [["Ni", "18f", 0.0494, 0.23, 0.4191], ["Pd", "18f", 0.0361, 0.2399, 0.915], ["Pt", "6c", 0, 0, 0.2602]], "relaxed_in": "r²SCAN", "starting_structure": "a calculated one from the Alexandria database"}, "ground_state": {"method": "r²SCAN", "program": "dft", "energy_above_hull_meV_per_atom": 36, "magnetic_order": "ferromagnetic"}, "notes_on_the_results": {"notes": ["The plasma frequency is 4.22 eV in the ab plane and 4.70 along c, with a root mean square of 4.38.", "The resistivity times λ is 12.3 × 10⁻¹⁶ Ω m² in the ab plane and 10.4 along c, with a harmonic mean of 11.6.", "The mean plasma frequency is 3.84 eV for the majority spin and 2.12 eV for the minority spin, which add in squares. In these sums the two spins have 0.13 and 0.84 states per eV and atom, with root-mean-square velocities of 7.57 and 1.65 × 10⁵ m/s. With one relaxation time, the current's spin polarisation is 53%, in favour of the majority spin."]}, "run_times": {"this_property": ["r²SCAN single point with band energies, 18 runs (14 atoms, 576 k-points, spin-polarised): from 41 s to 2.2 min (both of those: bands at 160 k-points) on 16 vCPUs, summing to 26 min.", "BoltzTraP2, band interpolation and Boltzmann transport, 4 runs (14 atoms): from 19 s (22 bands, 86 irreducible k-points) to 34 s (23 bands, 1,784 irreducible k-points) on 4 vCPUs (AMD EPYC), summing to 1.7 min.", "Together these used 7.1 vCPU-hours."]}}